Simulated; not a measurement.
{"formula": "EuGa2Se4", "space_group": "Fddd", "property": "relaxed structure and ground state", "method": {"name": "PBE+D3", "program": "dft", "in_general": "The crystal is relaxed with density functional theory in a plane-wave PAW code, using PBE+D3, with spin. That is PBE, a GGA functional, with the D3(BJ) correction for dispersion forces. DFT starts from a learned potential's guess (PET-MAD or PET-OMat) where that lies near the starting structure, and from the starting structure too where the guess goes far. A few collinear magnetic orders are tried wherever a moment survives, and the relaxation keeps the starting symmetry unless such an order lowers it. All this is at 0 K, for perfectly ordered crystals, without zero-point energy, spin–orbit coupling or a Hubbard U.", "caveats": ["The ground state's runs didn't search the filling of the open d or f shell, so a state of lower energy, perhaps with a gap, may have been missed."]}, "caution": "Some of these results are doubtful; see the notes after them.", "values": {"volume_Å3_per_atom": 25.54, "density_g_per_cm3": 5.64, "formation_energy_eV_per_atom": -1.036, "band_gap_eV": 0.09, "least_direct_gap_eV": 0.09, "magnetic_order": "ferrimagnetic", "net_spin_moment_μB_per_formula_unit": 0.0, "largest_atomic_spin_moment_μB": 6.83}, "structure": {"origin_choice": 2, "cell": {"a": 12.758, "b": 21.1, "c": 21.255}, "sites": [["Eu", "8a", 0.125, 0.125, 0.125], ["Eu", "8b", 0.125, 0.125, 0.625], ["Eu", "16g", 0.125, 0.125, 0.373], ["Ga", "32h", 0.0842, 0.3045, 0.2497], ["Ga", "32h", 0.1234, 0.2605, 0.7505], ["Se", "32h", 0.0012, 0.2501, 0.3383], ["Se", "32h", 0.0012, 0.2503, 0.6623], ["Se", "32h", -0.004, 0.3422, 0.4988], ["Se", "32h", 0.0157, 0.0848, 0.7512]], "relaxed_in": "PBE+D3", "starting_structure": "a measured one from the Crystallography Open Database", "before_relaxation": {"space_group": "Fddd", "origin_choice": 2, "cell": {"a": 12.736, "b": 21.336, "c": 21.579}, "sites": [["Eu", "8a", 0.125, 0.125, 0.125], ["Eu", "8b", 0.125, 0.125, 0.625], ["Eu", "16g", 0.125, 0.125, 0.3731], ["Ga", "32h", 0.0842, 0.3044, 0.2498], ["Ga", "32h", 0.1233, 0.2614, 0.7506], ["Se", "32h", 0.0012, 0.2502, 0.3352], ["Se", "32h", 0.0014, 0.2502, 0.665], ["Se", "32h", 0.0008, 0.3432, 0.4986], ["Se", "32h", 0.0148, 0.0813, 0.751]]}}, "measured": ["Measured at an unlisted temperature: a = 12.736 Å, b = 21.336 Å and c = 21.579 Å (Revue de Chimie Minerale 18, 277, 1981; COD 1537039). The relaxed volume is 2.4% smaller. In the measured cell, the relaxed fractional coordinates put every atom within 0.08 Å of its measured place."], "notes_on_the_results": {"notes": ["Relaxed EuGa₂Se₄: space group Fddd, 56 atoms in the primitive cell, 25.54 Å³ per atom, 5.64 g/cm³", "Neighbours: Eu1, Eu2 and Eu3 have 8 Se at 3.13 to 3.20 Å. Ga1 and Ga2 have 4 Se at 2.40 to 2.46 Å [GaSe₄, with angles of 99 to 123°]. Se1 and Se2 have 2 Ga at 2.44 to 2.45 Å (80 to 81° apart) and 2 Eu at 3.16 to 3.20 Å. Se3 and Se4 have 2 Ga at 2.40 to 2.46 Å (109 to 110° apart) and 2 Eu at 3.13 to 3.14 Å. The shortest Ga–Ga distance is 3.15 Å and Eu–Ga 3.91 Å.", "Formation energy: −1.036 eV per atom, from bcc Eu (space group Im-3m, antiferromagnetic in PBE+D3), α-Ga (space group Cmce) and trigonal Se (space group P3_121).", "Magnetism: undecided, since the lowest states are too close to rank with confidence. One has a net moment of 1.7 μB per formula unit, and the results here are for another, which is ferrimagnetic, with no net moment. Its opposed Eu moments are equal, as in an antiferromagnet, and it counts as ferrimagnetic only because no symmetry relates their sites. Spins are opposed in all of the Eu1–Eu3 pairs at 5.27 Å and in all of the Eu2–Eu3 pairs at 5.36 Å. The pairs that Se bridges at over 140° are Eu–Se–Eu at 6.16 Å (150 to 152°), all opposed. The moments within atomic spheres, whose radii are about 0.4 of each atom's shortest bond and so grow with it, are Eu1 6.82, Eu2 6.83, Eu3 −6.82 μB.", "This is the lowest state found from 46 collinear starts. On the structure relaxed from parallel spins, rougher runs with fewer k-points give the states these energies in meV per Eu, by the share of pairs that are opposed: all of Eu1–Eu3 at 5.27 Å, all of Eu2–Eu3 at 5.36 Å, half of Eu1–Eu3 at 6.16 Å, half of Eu2–Eu3 at 6.16 Å and all of Eu1–Eu2 at 6.38 Å, −1.0; all of Eu1–Eu3 at 5.27 Å, all of Eu2–Eu3 at 5.36 Å, half of Eu1–Eu3 at 6.16 Å, half of Eu2–Eu3 at 6.16 Å and none of Eu1–Eu2 at 6.38 Å, −0.9; this order (all of Eu1–Eu3 at 5.27 Å, all of Eu2–Eu3 at 5.36 Å, all of Eu1–Eu3 at 6.16 Å, all of Eu2–Eu3 at 6.16 Å and none of Eu1–Eu2 at 6.38 Å), −0.9; parallel, 0. With the full k-points, and relaxed only where that promised a gain, this state lies 0.9 meV per Eu below parallel spins. Relaxing this order promised next to no gain, so its structure is the one to which the parallel start relaxed. The order that is lowest in the list has no final run to set against this one, so the pattern of the opposed spins is in doubt. The list leaves out further states, from −0.8 up.", "Band gap (PBE+D3): 0.09 eV, direct, at Γ. Both edges belong to the spin of the negative moments. But PBE puts europium's filled 4f states too high, so the real gap may be much wider."], "on_the_method": {"caveats": ["Band gap (PBE+D3): 0.09 eV, direct, at Γ. Both edges belong to the spin of the negative moments. But PBE puts europium's filled 4f states too high, so the real gap may be much wider.", "Relaxing this order promised next to no gain, so its structure is the one to which the parallel start relaxed. The order that is lowest in the list has no final run to set against this one, so the pattern of the opposed spins is in doubt."]}}, "run_times": {"this_calculation": ["The learned potential PET-OMat, first guess at the structure, which DFT may not use (56 atoms): 11 s on 4 vCPUs (AMD EPYC).", "PBE+D3 single point, 52 runs (spin-polarised): from 28 s (56 atoms, 2×2×2 k-mesh) to 6.0 min (112 atoms, 18 k-points, light settings) on 16 vCPUs, summing to 94 min.", "PBE+D3 relaxation (56 atoms, 3×3×3 k-mesh, spin-polarised, 6 steps): 1.9 min on 16 vCPUs (AMD EPYC).", "PBE+D3 single point with band energies, 2 runs (56 atoms, 4×4×4 k-mesh, spin-polarised): 5.9 min (bands at 50 k-points) and 6.5 min (bands at 12 k-points) on 16 vCPUs.", "s-dftd3, D3 dispersion energies at several volumes (56 atoms): 2 s on 4 vCPUs (AMD EPYC).", "Together these used 29 vCPU-hours."]}}